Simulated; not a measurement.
{"subject": "A step of wet etching: the Si–O bond of SiF₃–OSi(OH)₃, attacked in water by H₃PO₄, with 2 further water molecules", "context": "The cluster is a free molecule that stands for one site of SiO₂, with no lattice to hold it. The etchant is met in hot phosphoric acid. Clusters and etchants are crossed systematically, so this needn't be a workable etch, and one step's rate isn't a film's etch rate.", "cluster_smiles": "O[Si](O)(O)[O:2][Si:1](F)(F)F", "etchant_smiles": "[OH:3]P(O)(O)=O", "numbered_atoms": "1 is the centre, 2 leaves it, and 3 or an atom like it attacks. Protons on N, O, S and halogens are free to move, so the names are of the starting forms.", "total_charge": 0, "method": {"search": "A learned potential (OrbMol-v2), with a correction for the solvent that we fitted to DFT, searched at random for the complexes, intermediates and saddles, with protons passing directly or by way of the other molecules. It kept only paths on which the named etchant breaks the named bond, though a water may bind the centre too, and which leave the cluster's other bonds whole. So an attack by another of the molecules, on another bond or on a capping group may be faster. Most of that search ran on a quicker network that we taught to copy the potential, which then refined the lowest. All structures are closed shells, so no path by way of radicals, or of the solid's own electrons and holes, was searched.", "structures_and_vibrations": "B3LYP-D4 in PySCF, in a C-PCM continuum of water with SMD's radii (but at least 2 Å for metals), then converged the lowest candidates, followed each saddle downhill to both its ends by relaxations in short steps, and gave the vibrations, by differences of its forces. Its basis is def2-SVP on H to F, and def2-TZVP on heavier atoms without the main groups' f functions, with diffuse functions on N, chalcogens and halogens. Every structure, vibration and energy here is from DFT or beyond. ", "energies": "Final energies are single points by PySCF, in the def2-TZVPD basis with density fitting, in SMD's continuum of water at 25 °C, with SMD18's radii for Br and I and at least 2 Å for each metal. Elements past Kr have def2's scalar-relativistic core potentials, and there is no other relativity, no spin–orbit coupling and no counterpoise correction. The second continuum is C-PCM, with 1.2 times the van der Waals radii (1.32 Å for H, and at least 2.4 Å for metals) and no surface tensions. The values in a vacuum are on the same structures. There most ions with two or more negative charges don't bind their last electrons, which only the basis holds in. CCSD(T) is a composite estimate of its basis limit in a vacuum, with ωB97M-V's solvation energy added: Hartree–Fock in quadruple zeta, MP2's correlation extrapolated from triple and quadruple zeta (both by PySCF), and Psi4's DLPNO-CCSD(T) less its local MP2 in triple zeta, with its normal cut-offs, but for a tight one on pairs and looser ones on triples. The bases are jun-cc-pV(n+d)Z for H, B to F and Al to Cl, cc-pwCVnZ for the d block, and aug-cc-pwCVnZ less its highest diffuse shell for the heavier p block, with core potentials from Cu on. The d block's outer cores and the heavier p block's d shells are correlated, and other cores are frozen. On 14 small reactions of ours, the local approximation was 0.014 eV (0.6% of their mean size) from canonical CCSD(T) on average, and at most 0.04 eV (3%), and bound every complex a little too weakly.", "charges_and_bond_orders": "Charges, Wiberg's bond orders (both in intrinsic atomic orbitals) and frontier levels are ωB97M-V's in SMD. Atoms are numbered by their lines in that point's own structure, and angles are in degrees.", "free_energies": "A free energy adds to each method's energy the zero-point and thermal terms of a rigid rotor and harmonic oscillator, with Grimme's free-rotor entropy for soft modes, at 1 mol/L. Each state is the lowest arrangement that was found for it, with no symmetry number or entropy of conformers, so values are for one bond. Changes of conformer and of hydrogen bonds, the moves of protons away from an intermediate's centre or within the reactants' and products' complexes, and a metal's uptake of water are all taken to be fast.", "barriers_and_rates": "The barrier is the largest rise in free energy along the path, from the separate reactants, their complex, or any intermediate that is reached before that rise's top. B3LYP-D4, with estimated thermal terms, judges which minima off the path are so reached. But where such a minimum seemed deep enough to raise the barrier, and its way in lay within about 30 kJ/mol of that top, ωB97M-V at 25 °C settles it for all methods. Every method's barrier is along the path that is lowest by ωB97M-V, which needn't be its own lowest. Rates are Eyring's, with no tunnelling or recrossing. The continuum is that of pure water at 25 °C at every temperature, which is a rough stand-in for a hot or concentrated bath, and its own entropy is counted in the energy. Bringing molecules together costs a gas's entropy here, so a barrier from the separate reactants probably grows too fast with temperature, by roughly 15 kJ/mol in 100 K, and these rates give no reliable activation energy."}, "known_errors": "These calculations missed their check against measurements, in every method. On 31 measured rates of molecules in water, ωB97M-V's barriers are 13 kJ/mol (17%) off on average, which is over a hundredfold in rate. It orders 49 of 53 clearly different pairs of molecules' rates rightly, but its differences are about as far off as the measured ones are large. Against 19 etch rates of Si, Ge and their compounds, each taken as one site's barrier, it's 27 kJ/mol (30%) off, and orders only 16 of 21 clear pairs rightly, so it doesn't predict selectivities. Its 22 activation energies are 30 kJ/mol (51%) too low on average. No molecule tested an oxidation, fluoride's attack on Si, or any bond of Si or Ge but Si–O, and nothing tested HfO₂, ZrO₂, a low-k film or any III–V compound but AlN. For Si–O bonds, ωB97M-V's barriers are 13 kJ/mol (19%) too high on average for four methylsiloxanes with H₃O⁺ and OH⁻, but 30 (30%) too low against six etch rates of silica. In our own tests, three new searches in place of the one, with an earlier and less thorough way of following them up, moved 102 barriers by 4 kJ/mol (6%) on average, 13 of them by over 10, and by at most 26. Converging and vibrating the structures again in a triple-zeta basis on every atom moved 21 smaller cases' barriers by 1.2 kJ/mol (1.4%) on average, and by at most 4. The forces leave out the grid's response. Adding it, on a finer grid, moved 34 structures' free energies by 0.3 kJ/mol on average (0.4% of a typical barrier), and by at most 3.", "separate_reactants": {"about": "The zero of every level is the cluster alone at 1 mol/L, and the etchant together with its waters at 1 mol/L, each in the continuum. The etchant's waters are arranged as in a further search, for forms with fewer hydrogen bonds, whose softer vibrations lower the free energy. ", "cluster": {"centre": "Si6", "centre's_charge": 2.16, "centre's_neighbours": [{"atoms": "Si6–O5", "group": "O(Si), which leaves", "length_ang": 1.58, "bond_order": 0.79, "charge": -1.03, "hydrogen_bonds_accepted": 0}, {"atoms": "Si6–F7", "group": "F", "length_ang": 1.584, "bond_order": 0.66, "charge": -0.57, "hydrogen_bonds_accepted": 0, "angle_from_the_leaving_atom": 112}, {"atoms": "Si6–F8", "group": "F", "length_ang": 1.582, "bond_order": 0.67, "charge": -0.57, "hydrogen_bonds_accepted": 0, "angle_from_the_leaving_atom": 111}, {"atoms": "Si6–F9", "group": "F", "length_ang": 1.584, "bond_order": 0.66, "charge": -0.57, "hydrogen_bonds_accepted": 0, "angle_from_the_leaving_atom": 112}], "highest_filled_eV": -11.769, "lowest_empty_eV": 0.443, "imaginary_modes_counted_as_real_per_cm": ["36i"]}, "etchant_with_its_waters": {"molecules": "H₃PO₄ + 2 H₂O", "highest_filled_eV": -11.094}}, "mechanism": "associative: the centre takes a new group, and the bond breaks afterwards", "lowest_path_found": [{"point": "the reactants' complex", "molecules": "Si₂H₃O₄F₃ + H₃PO₄ + 2 H₂O", "free_energy_at_25_C_kJ_per_mol": {"ωB97M-V": 15.8, "PBE0-D3(BJ)": 10.9, "r²SCAN-D4": 7.8, "LC-ωPBE-D3(BJ)": 16.2, "ωB97M-V in C-PCM": 18.6}, "energy_without_thermal_terms_by_ωB97M-V_kJ_per_mol": -60.4, "centre": "Si6", "centre's_charge": 2.14, "centre's_neighbours": [{"atoms": "Si6–O5", "group": "O(Si), which leaves", "length_ang": 1.576, "bond_order": 0.79, "charge": -1.02, "hydrogen_bonds_accepted": 0}, {"atoms": "Si6–F7", "group": "F", "length_ang": 1.589, "bond_order": 0.66, "charge": -0.57, "hydrogen_bonds_accepted": 0, "angle_from_the_leaving_atom": 110}, {"atoms": "Si6–F8", "group": "F", "length_ang": 1.584, "bond_order": 0.66, "charge": -0.57, "hydrogen_bonds_accepted": 0, "angle_from_the_leaving_atom": 113}, {"atoms": "Si6–F9", "group": "F", "length_ang": 1.583, "bond_order": 0.66, "charge": -0.56, "hydrogen_bonds_accepted": 0, "angle_from_the_leaving_atom": 114}]}, {"point": "saddle 1", "what": "Between the two ends of its descents, Si6–O12 forms.", "unstable_mode_per_cm": "155i", "that_mode_mostly_changes": ["Si6–O12"], "free_energy_at_25_C_kJ_per_mol": {"ωB97M-V": 17.6, "PBE0-D3(BJ)": 18.1, "r²SCAN-D4": 13.9, "LC-ωPBE-D3(BJ)": 20.0, "ωB97M-V in C-PCM": 19.8}, "energy_without_thermal_terms_by_ωB97M-V_kJ_per_mol": -61.2, "centre": "Si6", "centre's_charge": 2.08, "centre's_neighbours": [{"atoms": "Si6–O5", "group": "O(Si), which leaves", "length_ang": 1.607, "bond_order": 0.75, "charge": -1.02, "hydrogen_bonds_accepted": 0}, {"atoms": "Si6–F7", "group": "F", "length_ang": 1.596, "bond_order": 0.64, "charge": -0.57, "hydrogen_bonds_accepted": 0, "angle_from_the_leaving_atom": 119}, {"atoms": "Si6–F8", "group": "F", "length_ang": 1.624, "bond_order": 0.6, "charge": -0.6, "hydrogen_bonds_accepted": 0, "angle_from_the_leaving_atom": 100}, {"atoms": "Si6–F9", "group": "F", "length_ang": 1.596, "bond_order": 0.64, "charge": -0.57, "hydrogen_bonds_accepted": 0, "angle_from_the_leaving_atom": 120}, {"atoms": "Si6–O12", "group": "O(P)", "length_ang": 2.263, "bond_order": 0.22, "charge": -0.99, "hydrogen_bonds_accepted": 0, "angle_from_the_leaving_atom": 82}]}, {"point": "intermediate 1", "what": "an adduct", "molecules": "Si₂H₆PO₈F₃ + 2 H₂O", "free_energy_at_25_C_kJ_per_mol": {"ωB97M-V": 4.4, "PBE0-D3(BJ)": 0.5, "r²SCAN-D4": -2.4, "LC-ωPBE-D3(BJ)": 1.4, "ωB97M-V in C-PCM": 3.3}, "energy_without_thermal_terms_by_ωB97M-V_kJ_per_mol": -70.6, "centre": "Si6", "centre's_charge": 2.04, "centre's_neighbours": [{"atoms": "Si6–O5", "group": "O(Si), which leaves", "length_ang": 1.64, "bond_order": 0.68, "charge": -1.02, "hydrogen_bonds_accepted": 0}, {"atoms": "Si6–F7", "group": "F", "length_ang": 1.624, "bond_order": 0.61, "charge": -0.59, "hydrogen_bonds_accepted": 0, "angle_from_the_leaving_atom": 120}, {"atoms": "Si6–F8", "group": "F", "length_ang": 1.671, "bond_order": 0.55, "charge": -0.63, "hydrogen_bonds_accepted": 0, "angle_from_the_leaving_atom": 93}, {"atoms": "Si6–F9", "group": "F", "length_ang": 1.636, "bond_order": 0.59, "charge": -0.59, "hydrogen_bonds_accepted": 1, "angle_from_the_leaving_atom": 119}, {"atoms": "Si6–O14", "group": "O(P)", "length_ang": 1.819, "bond_order": 0.47, "charge": -0.97, "hydrogen_bonds_accepted": 0, "angle_from_the_leaving_atom": 92}]}, {"point": "saddle 2", "what": "Between the two ends of its descents, Si6–O16 forms.", "unstable_mode_per_cm": "58i", "that_mode_mostly_changes": ["Si6–O16"], "free_energy_at_25_C_kJ_per_mol": {"ωB97M-V": 30.3, "PBE0-D3(BJ)": 32.4, "r²SCAN-D4": 24.5, "LC-ωPBE-D3(BJ)": 29.8, "ωB97M-V in C-PCM": 33.5}, "energy_without_thermal_terms_by_ωB97M-V_kJ_per_mol": -49.3, "centre": "Si6", "centre's_charge": 2.0, "centre's_neighbours": [{"atoms": "Si6–O5", "group": "O(Si), which leaves", "length_ang": 1.687, "bond_order": 0.62, "charge": -1.03, "hydrogen_bonds_accepted": 0}, {"atoms": "Si6–F7", "group": "F", "length_ang": 1.681, "bond_order": 0.54, "charge": -0.62, "hydrogen_bonds_accepted": 0, "angle_from_the_leaving_atom": 90}, {"atoms": "Si6–F8", "group": "F", "length_ang": 1.627, "bond_order": 0.59, "charge": -0.61, "hydrogen_bonds_accepted": 0, "angle_from_the_leaving_atom": 105}, {"atoms": "Si6–F9", "group": "F", "length_ang": 1.651, "bond_order": 0.57, "charge": -0.61, "hydrogen_bonds_accepted": 0, "angle_from_the_leaving_atom": 153}, {"atoms": "Si6–O14", "group": "O(P)", "length_ang": 1.768, "bond_order": 0.52, "charge": -0.97, "hydrogen_bonds_accepted": 0, "angle_from_the_leaving_atom": 89}, {"atoms": "Si6–O16", "group": "OH₂", "length_ang": 2.714, "bond_order": 0.09, "charge": -0.71, "hydrogen_bonds_accepted": 1, "angle_from_the_leaving_atom": 75}]}, {"point": "intermediate 2", "what": "an adduct", "molecules": "Si₂H₈PO₉F₃ + H₂O", "free_energy_at_25_C_kJ_per_mol": {"ωB97M-V": 17.4, "PBE0-D3(BJ)": 24.4, "r²SCAN-D4": 16.7, "LC-ωPBE-D3(BJ)": 16.9, "ωB97M-V in C-PCM": 16.1}, "energy_without_thermal_terms_by_ωB97M-V_kJ_per_mol": -68.4, "centre": "Si6", "centre's_charge": 1.97, "centre's_neighbours": [{"atoms": "Si6–O5", "group": "O(Si), which leaves", "length_ang": 1.702, "bond_order": 0.56, "charge": -1.04, "hydrogen_bonds_accepted": 0}, {"atoms": "Si6–F7", "group": "F", "length_ang": 1.676, "bond_order": 0.53, "charge": -0.64, "hydrogen_bonds_accepted": 0, "angle_from_the_leaving_atom": 93}, {"atoms": "Si6–F8", "group": "F", "length_ang": 1.676, "bond_order": 0.53, "charge": -0.64, "hydrogen_bonds_accepted": 0, "angle_from_the_leaving_atom": 169}, {"atoms": "Si6–F9", "group": "F", "length_ang": 1.67, "bond_order": 0.54, "charge": -0.63, "hydrogen_bonds_accepted": 0, "angle_from_the_leaving_atom": 96}, {"atoms": "Si6–O14", "group": "O(P)", "length_ang": 1.858, "bond_order": 0.43, "charge": -0.96, "hydrogen_bonds_accepted": 0, "angle_from_the_leaving_atom": 89}, {"atoms": "Si6–O16", "group": "OH₂", "length_ang": 1.925, "bond_order": 0.37, "charge": -0.68, "hydrogen_bonds_accepted": 0, "angle_from_the_leaving_atom": 86}]}, {"point": "saddle 3", "what": "Between the two ends of its descents, H23 moves from O15 to O5 and H25 moves from O16 to O15.", "unstable_mode_per_cm": "313i", "that_mode_mostly_changes": ["O5–H23", "O15–H23"], "free_energy_at_25_C_kJ_per_mol": {"ωB97M-V": 51.0, "PBE0-D3(BJ)": 52.9, "r²SCAN-D4": 40.9, "LC-ωPBE-D3(BJ)": 47.2, "ωB97M-V in C-PCM": 53.2}, "energy_without_thermal_terms_by_ωB97M-V_kJ_per_mol": -26.7, "centre": "Si6", "centre's_charge": 1.94, "centre's_neighbours": [{"atoms": "Si6–O5", "group": "O(Si), which leaves", "length_ang": 1.844, "bond_order": 0.44, "charge": -0.94, "hydrogen_bonds_accepted": 1}, {"atoms": "Si6–F7", "group": "F", "length_ang": 1.678, "bond_order": 0.53, "charge": -0.64, "hydrogen_bonds_accepted": 0, "angle_from_the_leaving_atom": 90}, {"atoms": "Si6–F8", "group": "F", "length_ang": 1.691, "bond_order": 0.51, "charge": -0.61, "hydrogen_bonds_accepted": 0, "angle_from_the_leaving_atom": 89}, {"atoms": "Si6–F9", "group": "F", "length_ang": 1.675, "bond_order": 0.54, "charge": -0.63, "hydrogen_bonds_accepted": 0, "angle_from_the_leaving_atom": 177}, {"atoms": "Si6–O14", "group": "O(P)", "length_ang": 1.865, "bond_order": 0.43, "charge": -0.96, "hydrogen_bonds_accepted": 0, "angle_from_the_leaving_atom": 88}, {"atoms": "Si6–O16", "group": "OH", "length_ang": 1.776, "bond_order": 0.53, "charge": -0.85, "hydrogen_bonds_accepted": 1, "angle_from_the_leaving_atom": 86}], "other_changing_bonds": [{"atoms": "O5–H23", "length_ang": 1.264, "bond_order": 0.35}, {"atoms": "O15–H23", "length_ang": 1.158, "bond_order": 0.46}, {"atoms": "O16–H25", "length_ang": 1.925, "bond_order": 0.06}]}, {"point": "intermediate 3", "what": "an adduct", "molecules": "Si₂H₈PO₉F₃ + H₂O", "free_energy_at_25_C_kJ_per_mol": {"ωB97M-V": 39.8, "PBE0-D3(BJ)": 44.5, "r²SCAN-D4": 34.2, "LC-ωPBE-D3(BJ)": 37.6, "ωB97M-V in C-PCM": 37.8}, "energy_without_thermal_terms_by_ωB97M-V_kJ_per_mol": -35.7, "centre": "Si6", "centre's_charge": 1.96, "centre's_neighbours": [{"atoms": "Si6–O5", "group": "OH(Si), which leaves", "length_ang": 1.925, "bond_order": 0.37, "charge": -0.86, "hydrogen_bonds_accepted": 0}, {"atoms": "Si6–F7", "group": "F", "length_ang": 1.673, "bond_order": 0.54, "charge": -0.63, "hydrogen_bonds_accepted": 0, "angle_from_the_leaving_atom": 89}, {"atoms": "Si6–F8", "group": "F", "length_ang": 1.683, "bond_order": 0.52, "charge": -0.61, "hydrogen_bonds_accepted": 0, "angle_from_the_leaving_atom": 86}, {"atoms": "Si6–F9", "group": "F", "length_ang": 1.664, "bond_order": 0.55, "charge": -0.63, "hydrogen_bonds_accepted": 0, "angle_from_the_leaving_atom": 177}, {"atoms": "Si6–O14", "group": "O(P)", "length_ang": 1.847, "bond_order": 0.44, "charge": -0.96, "hydrogen_bonds_accepted": 0, "angle_from_the_leaving_atom": 87}, {"atoms": "Si6–O16", "group": "OH", "length_ang": 1.751, "bond_order": 0.56, "charge": -0.85, "hydrogen_bonds_accepted": 1, "angle_from_the_leaving_atom": 85}]}, {"point": "saddle 4", "what": "Between the two ends of its descents, Si6–O5 breaks.", "unstable_mode_per_cm": "21i", "that_mode_mostly_changes": ["O5–Si6"], "free_energy_at_25_C_kJ_per_mol": {"ωB97M-V": 46.4, "PBE0-D3(BJ)": 49.4, "r²SCAN-D4": 39.8, "LC-ωPBE-D3(BJ)": 46.1, "ωB97M-V in C-PCM": 57.5}, "energy_without_thermal_terms_by_ωB97M-V_kJ_per_mol": -37.0, "centre": "Si6", "centre's_charge": 2.0, "centre's_neighbours": [{"atoms": "Si6–O5", "group": "OH(Si), which leaves", "length_ang": 2.556, "bond_order": 0.11, "charge": -0.87, "hydrogen_bonds_accepted": 0}, {"atoms": "Si6–F7", "group": "F", "length_ang": 1.67, "bond_order": 0.55, "charge": -0.62, "hydrogen_bonds_accepted": 0, "angle_from_the_leaving_atom": 83}, {"atoms": "Si6–F8", "group": "F", "length_ang": 1.629, "bond_order": 0.58, "charge": -0.61, "hydrogen_bonds_accepted": 0, "angle_from_the_leaving_atom": 177}, {"atoms": "Si6–F9", "group": "F", "length_ang": 1.665, "bond_order": 0.55, "charge": -0.6, "hydrogen_bonds_accepted": 1, "angle_from_the_leaving_atom": 76}, {"atoms": "Si6–O14", "group": "O(P)", "length_ang": 1.743, "bond_order": 0.53, "charge": -0.97, "hydrogen_bonds_accepted": 0, "angle_from_the_leaving_atom": 85}, {"atoms": "Si6–O16", "group": "OH", "length_ang": 1.713, "bond_order": 0.61, "charge": -0.84, "hydrogen_bonds_accepted": 1, "angle_from_the_leaving_atom": 79}]}, {"point": "the products' complex", "molecules": "SiH₃PO₅F₃⁻ + SiH₄O₄ + H₃O⁺", "free_energy_at_25_C_kJ_per_mol": {"ωB97M-V": 31.6, "PBE0-D3(BJ)": 27.1, "r²SCAN-D4": 23.9, "LC-ωPBE-D3(BJ)": 29.7, "ωB97M-V in C-PCM": 38.6}, "energy_without_thermal_terms_by_ωB97M-V_kJ_per_mol": -54.9, "centre": "Si6", "centre's_charge": 2.04, "centre's_neighbours": [{"atoms": "Si6–O5", "group": "OH(Si), which leaves", "length_ang": 4.474, "bond_order": 0, "charge": -0.88, "hydrogen_bonds_accepted": 1}, {"atoms": "Si6–F7", "group": "F", "length_ang": 1.626, "bond_order": 0.6, "charge": -0.6, "hydrogen_bonds_accepted": 0}, {"atoms": "Si6–F8", "group": "F", "length_ang": 1.684, "bond_order": 0.54, "charge": -0.64, "hydrogen_bonds_accepted": 0}, {"atoms": "Si6–F9", "group": "F", "length_ang": 1.627, "bond_order": 0.6, "charge": -0.6, "hydrogen_bonds_accepted": 0}, {"atoms": "Si6–O14", "group": "O(P)", "length_ang": 1.774, "bond_order": 0.5, "charge": -0.97, "hydrogen_bonds_accepted": 0}, {"atoms": "Si6–O16", "group": "OH", "length_ang": 1.674, "bond_order": 0.67, "charge": -0.85, "hydrogen_bonds_accepted": 1}]}], "barrier": {"at_25_C_kJ_per_mol": {"ωB97M-V": 51.0, "PBE0-D3(BJ)": 52.9, "r²SCAN-D4": 43.3, "LC-ωPBE-D3(BJ)": 47.2, "ωB97M-V in C-PCM": 57.5}, "range_over_the_methods_kJ_per_mol": 14.2, "that_range_as_percent_of_ωB97M-V's_barrier": 28, "by_ωB97M-V_it_runs": "from the separate reactants to saddle 3", "its_parts_by_ωB97M-V_kJ_per_mol": {"energy_in_a_vacuum": -25.1, "the_continuum": -1.6, "zero_point_energy": 6.2, "thermal_enthalpy": -10.0, "minus_T_times_entropy": 81.5}, "the_same_rise_by_the_structures'_B3LYP-D4_kJ_per_mol": 45.5}, "rates": [{"celsius": 25, "barrier_by_ωB97M-V_kJ_per_mol": 51.0, "log10_of_the_rate_per_second_with_1_mol_per_L_of_etchant": {"ωB97M-V": 3.9, "PBE0-D3(BJ)": 3.5, "r²SCAN-D4": 5.2, "LC-ωPBE-D3(BJ)": 4.5, "ωB97M-V in C-PCM": 2.7}, "log10_of_the_dilute_rate_constant_from_the_separate_reactants_by_ωB97M-V_L_per_mol_s": 3.9}, {"celsius": 80, "barrier_by_ωB97M-V_kJ_per_mol": 65.0, "log10_of_the_rate_per_second_with_1_mol_per_L_of_etchant": {"ωB97M-V": 3.2, "PBE0-D3(BJ)": 3.0, "r²SCAN-D4": 4.7, "LC-ωPBE-D3(BJ)": 3.8, "ωB97M-V in C-PCM": 2.3}}, {"celsius": 160, "barrier_by_ωB97M-V_kJ_per_mol": 85.2, "log10_of_the_rate_per_second_with_1_mol_per_L_of_etchant": {"ωB97M-V": 2.7, "PBE0-D3(BJ)": 2.4, "r²SCAN-D4": 3.9, "LC-ωPBE-D3(BJ)": 3.1, "ωB97M-V in C-PCM": 1.9}}], "another_path": {"mechanism": "associative: the centre takes a new group, and the bond breaks afterwards", "points": ["the reactants' complex", "saddle 1", "intermediate 1", {"point": "saddle 5", "what": "Between the two ends of its descents, H20 moves from O16 to O5.", "unstable_mode_per_cm": "358i", "that_mode_mostly_changes": ["O16–H20", "O5–H20"], "free_energy_at_25_C_kJ_per_mol": {"ωB97M-V": 38.0, "PBE0-D3(BJ)": 34.8, "r²SCAN-D4": 27.9, "LC-ωPBE-D3(BJ)": 35.3, "ωB97M-V in C-PCM": 44.9}, "energy_without_thermal_terms_by_ωB97M-V_kJ_per_mol": -36.7, "centre": "Si6", "centre's_charge": 2.05, "centre's_neighbours": [{"atoms": "Si6–O5", "group": "OH(Si), which leaves", "length_ang": 1.836, "bond_order": 0.45, "charge": -0.9, "hydrogen_bonds_accepted": 0}, {"atoms": "Si6–F7", "group": "F", "length_ang": 1.657, "bond_order": 0.57, "charge": -0.62, "hydrogen_bonds_accepted": 0, "angle_from_the_leaving_atom": 175}, {"atoms": "Si6–F8", "group": "F", "length_ang": 1.627, "bond_order": 0.6, "charge": -0.58, "hydrogen_bonds_accepted": 0, "angle_from_the_leaving_atom": 87}, {"atoms": "Si6–F9", "group": "F", "length_ang": 1.622, "bond_order": 0.61, "charge": -0.59, "hydrogen_bonds_accepted": 0, "angle_from_the_leaving_atom": 87}, {"atoms": "Si6–O12", "group": "O(P)", "length_ang": 1.661, "bond_order": 0.64, "charge": -0.97, "hydrogen_bonds_accepted": 0, "angle_from_the_leaving_atom": 92}], "other_changing_bonds": [{"atoms": "O5–H20", "length_ang": 1.156, "bond_order": 0.46}, {"atoms": "O16–H20", "length_ang": 1.273, "bond_order": 0.36}]}, {"point": "intermediate 4", "what": "an adduct", "molecules": "Si₂H₆PO₈F₃ + 2 H₂O", "free_energy_at_25_C_kJ_per_mol": {"ωB97M-V": 34.2, "PBE0-D3(BJ)": 32.1, "r²SCAN-D4": 24.8, "LC-ωPBE-D3(BJ)": 32.6, "ωB97M-V in C-PCM": 39.2}, "energy_without_thermal_terms_by_ωB97M-V_kJ_per_mol": -38.9, "centre": "Si6", "centre's_charge": 2.05, "centre's_neighbours": [{"atoms": "Si6–O5", "group": "OH(Si), which leaves", "length_ang": 1.862, "bond_order": 0.43, "charge": -0.89, "hydrogen_bonds_accepted": 0}, {"atoms": "Si6–F7", "group": "F", "length_ang": 1.653, "bond_order": 0.57, "charge": -0.62, "hydrogen_bonds_accepted": 0, "angle_from_the_leaving_atom": 176}, {"atoms": "Si6–F8", "group": "F", "length_ang": 1.622, "bond_order": 0.61, "charge": -0.58, "hydrogen_bonds_accepted": 0, "angle_from_the_leaving_atom": 86}, {"atoms": "Si6–F9", "group": "F", "length_ang": 1.618, "bond_order": 0.61, "charge": -0.59, "hydrogen_bonds_accepted": 0, "angle_from_the_leaving_atom": 86}, {"atoms": "Si6–O12", "group": "O(P)", "length_ang": 1.657, "bond_order": 0.65, "charge": -0.97, "hydrogen_bonds_accepted": 0, "angle_from_the_leaving_atom": 92}]}, {"point": "saddle 6", "what": "Between the two ends of its descents, Si6–O5 breaks.", "unstable_mode_per_cm": "118i", "that_mode_mostly_changes": ["O5–Si6"], "free_energy_at_25_C_kJ_per_mol": {"ωB97M-V": 60.3, "PBE0-D3(BJ)": 56.7, "r²SCAN-D4": 52.1, "LC-ωPBE-D3(BJ)": 61.0, "ωB97M-V in C-PCM": 70.9}, "energy_without_thermal_terms_by_ωB97M-V_kJ_per_mol": -20.1, "centre": "Si6", "centre's_charge": 2.08, "centre's_neighbours": [{"atoms": "Si6–O5", "group": "OH(Si), which leaves", "length_ang": 2.217, "bond_order": 0.23, "charge": -0.86, "hydrogen_bonds_accepted": 0}, {"atoms": "Si6–F7", "group": "F", "length_ang": 1.623, "bond_order": 0.61, "charge": -0.6, "hydrogen_bonds_accepted": 0, "angle_from_the_leaving_atom": 175}, {"atoms": "Si6–F8", "group": "F", "length_ang": 1.595, "bond_order": 0.64, "charge": -0.56, "hydrogen_bonds_accepted": 0, "angle_from_the_leaving_atom": 81}, {"atoms": "Si6–F9", "group": "F", "length_ang": 1.595, "bond_order": 0.64, "charge": -0.57, "hydrogen_bonds_accepted": 0, "angle_from_the_leaving_atom": 80}, {"atoms": "Si6–O12", "group": "O(P)", "length_ang": 1.613, "bond_order": 0.72, "charge": -0.98, "hydrogen_bonds_accepted": 0, "angle_from_the_leaving_atom": 85}]}, "the products' complex"], "barrier_at_25_C_kJ_per_mol": {"ωB97M-V": 60.3, "PBE0-D3(BJ)": 56.7, "r²SCAN-D4": 54.5, "LC-ωPBE-D3(BJ)": 61.0, "ωB97M-V in C-PCM": 70.9}}, "net_reaction": {"about": "That bond's reaction with the neutral reagent, between separate molecules in the continuum with no explicit water, each at 1 mol/L but for water, which is pure. Against eight measured equilibria, ωB97M-V's net reactions are 28 kJ/mol (109%) too favourable for the four in which HF replaces a borate's OH, and 6 (47%) off on average for the rest.", "smiles": "O=P(O)(O)O + O[Si](O)(O)O[Si](F)(F)F >> O=P(O)(O)O[Si](F)(F)F + O[Si](O)(O)O", "free_energy_at_25_C_kJ_per_mol": {"ωB97M-V": 23.7, "PBE0-D3(BJ)": 23.8, "r²SCAN-D4": 23.9, "LC-ωPBE-D3(BJ)": 24.0, "CCSD(T)": 24.0, "ωB97M-V in C-PCM": 25.8}, "energy_without_thermal_terms_by_ωB97M-V_kJ_per_mol": 24.8}, "other_saddles_or_held_points": {"about": "These are the structures' own B3LYP-D4 energies, with no thermal terms, above the reactants' complex. None is on the paths above.", "list": [{"between": ["intermediate 3", "an adduct"], "is_a_saddle": true, "energy_kJ_per_mol": 33.1, "changing_bonds_ang": ["O–H 1.18", "O–H 1.24"]}, {"between": ["intermediate 1", "an adduct"], "is_a_saddle": true, "energy_kJ_per_mol": 48.6, "changing_bonds_ang": ["Si–O 2.88", "O–H 1.12", "O–H 1.30"]}]}, "starts_in_the_search": 9998, "doubts": ["Some of these results are doubtful; see the notes after them."], "series": ["Si–OSi(OH)₃, with OH or F on the centre, in which what changes is the number of F groups on the centre", "SiF–OSi(OH)₃, with F or OSi(OH)₃ on the centre, in which what changes is the number of OSi(OH)₃ groups on the centre", "SiF₃ bound to another Si through O, in which what changes is the group that leaves", "SiF₃ bound to a glass's dopant through O, in which what changes is the group that leaves", "MF₃–OM(OH)₃, in which what changes is the element M", "MF₃–OSi(OH)₃, in which what changes is the element M", "SiF₃–OSi(OH)₃ with each etchant"], "structures_ang": {"the separate cluster": ["O -0.281 1.280 1.276", "Si -0.908 -0.029 0.536", "O -2.305 0.234 -0.246", "O -1.263 -1.268 1.523", "O 0.275 -0.456 -0.522", "Si 1.671 -0.263 -1.237", "F 1.926 1.240 -1.670", "F 1.758 -1.148 -2.545", "F 2.882 -0.685 -0.307", "H -0.795 1.749 1.951", "H -2.367 0.950 -0.896", "H -0.592 -1.604 2.136"], "the reactants' complex": ["O -0.247 -0.387 -3.672", "Si 0.021 -0.107 -2.094", "O 1.586 0.235 -1.869", "O -0.472 -1.439 -1.295", "O -0.905 1.150 -1.571", "Si -1.357 2.455 -0.813", "F -2.008 3.476 -1.843", "F -2.482 2.180 0.266", "F -0.175 3.251 -0.123", "O 1.366 -1.040 2.190", "P 1.260 0.454 1.752", "O 1.622 1.303 3.036", "O -0.250 0.759 1.443", "O 2.164 0.862 0.648", "O -1.969 -1.142 0.940", "O 1.336 -2.772 0.320", "H 0.173 0.179 -4.337", "H 1.872 0.478 -0.945", "H -1.116 -1.354 -0.547", "H 1.379 -1.743 1.431", "H 1.034 1.182 3.803", "H -0.892 -0.012 1.361", "H -2.014 -1.925 1.512", "H -2.879 -0.806 0.876", "H 0.748 -2.378 -0.365", "H 2.205 -2.859 -0.103"], "saddle 1": ["O 3.497 -0.305 -1.132", "Si 1.957 -0.415 -0.614", "O 1.107 0.689 -1.457", "O 1.444 -1.938 -0.902", "O 1.890 -0.068 0.992", "Si 1.007 -0.225 2.325", "F 0.708 -1.688 2.890", "F 2.095 0.226 3.443", "F -0.110 0.861 2.669", "O -2.376 -1.144 -0.928", "P -1.962 -0.556 0.447", "O -0.562 -0.901 0.841", "O -2.243 0.984 0.478", "O -3.071 -1.192 1.372", "O -0.253 2.582 -0.110", "O -1.013 -0.316 -2.906", "H 4.144 -0.967 -0.844", "H 0.658 1.428 -0.970", "H 0.577 -2.138 -0.506", "H -1.824 -0.832 -1.748", "H -2.980 -0.995 2.321", "H -1.474 1.602 0.268", "H 0.202 2.941 0.670", "H -0.513 3.353 -0.641", "H -0.707 -1.041 -3.473", "H -0.198 0.054 -2.487"], "intermediate 1": ["O 2.657 0.589 -2.864", "Si 1.406 0.581 -1.825", "O 0.699 2.054 -1.927", "O 0.249 -0.523 -2.212", "O 1.888 0.198 -0.337", "Si 1.572 0.102 1.270", "F 1.512 1.460 2.160", "F 3.182 -0.108 1.665", "F 1.225 -1.357 1.922", "O -1.259 -1.545 -0.311", "P -1.505 -0.409 0.740", "O -2.114 -1.098 1.976", "O -2.583 0.584 0.267", "O -0.210 0.347 0.997", "O -0.834 -3.013 3.025", "O -1.881 2.566 -1.094", "H 3.287 -0.148 -2.870", "H 1.243 2.857 -1.940", "H -0.169 -0.499 -3.088", "H -0.712 -1.253 -1.101", "H -1.611 -1.907 2.389", "H -2.276 1.419 -0.295", "H -1.036 -3.876 2.628", "H 0.083 -2.816 2.763", "H -1.860 3.365 -0.543", "H -0.952 2.430 -1.397"], "saddle 2": ["O 0.077 2.589 2.294", "Si 0.293 1.760 0.906", "O 1.927 1.693 0.695", "O -0.460 2.485 -0.362", "O -0.181 0.224 0.887", "Si -1.597 -0.657 1.137", "F -2.387 0.744 1.626", "F -1.413 -1.324 2.610", "F -3.064 -1.250 0.664", "O 1.646 -2.239 -0.174", "P 0.263 -2.227 -0.751", "O 0.129 -1.191 -1.918", "O 0.053 -3.674 -1.361", "O -0.890 -2.005 0.237", "O 3.218 -0.366 -0.198", "O -1.844 0.360 -1.367", "H -0.827 2.799 2.573", "H 2.475 2.482 0.830", "H -0.433 3.446 -0.478", "H 3.495 -0.191 -1.116", "H -0.665 -0.563 -1.831", "H 2.734 0.461 0.136", "H 2.509 -1.189 -0.205", "H -1.544 1.287 -1.242", "H -2.684 0.386 -1.849", "H -0.827 -3.840 -1.742"], "intermediate 2": ["O 0.201 2.882 1.976", "Si 0.211 1.929 0.652", "O 1.691 2.095 -0.039", "O -1.009 2.353 -0.388", "O 0.002 0.374 0.848", "Si -0.504 -1.070 1.593", "F 0.108 -0.630 3.090", "F -0.800 -2.631 2.127", "F -2.049 -0.543 1.943", "O -2.197 0.257 -1.366", "P -1.340 -1.035 -1.411", "O -2.269 -1.956 -2.275", "O -0.044 -0.795 -2.227", "O -1.075 -1.674 -0.069", "O 2.190 -0.435 -1.005", "O 1.237 -1.748 1.126", "H -0.628 3.017 2.459", "H 2.061 2.966 -0.248", "H -1.113 3.253 -0.732", "H -1.764 1.110 -1.035", "H 2.245 0.518 -0.757", "H 3.008 -0.661 -1.477", "H -1.981 -2.881 -2.374", "H 1.678 -1.311 0.345", "H 1.288 -2.710 0.997", "H 0.855 -0.674 -1.753"], "saddle 3": ["O -0.407 -2.774 1.762", "Si -1.112 -1.402 1.246", "O -1.826 -1.752 -0.197", "O -2.165 -0.895 2.378", "O 0.030 -0.283 0.880", "Si -0.080 1.541 0.636", "F 0.409 1.791 2.222", "F -1.706 1.477 1.094", "F -0.169 3.183 0.315", "O 1.389 0.349 -2.177", "P -0.155 0.454 -2.284", "O -0.810 -0.942 -2.441", "O -0.530 1.124 -3.650", "O -0.696 1.212 -1.093", "O 2.364 -0.866 1.081", "O 1.594 1.450 0.050", "H -0.074 -2.833 2.670", "H -2.561 -2.383 -0.246", "H -2.419 0.042 2.296", "H 1.677 0.806 -1.278", "H -1.222 -1.321 -1.596", "H 2.631 -1.568 0.459", "H 1.224 -0.682 0.997", "H 2.025 2.318 0.028", "H 2.669 -0.010 0.696", "H -0.078 1.964 -3.850"], "intermediate 3": ["O -0.362 -2.762 1.769", "Si -1.103 -1.406 1.281", "O -1.818 -1.719 -0.162", "O -2.118 -0.895 2.435", "O 0.040 -0.258 0.898", "Si -0.143 1.635 0.604", "F 0.305 1.894 2.194", "F -1.754 1.439 1.049", "F -0.318 3.255 0.268", "O 1.425 0.407 -2.128", "P -0.115 0.458 -2.274", "O -0.728 -0.960 -2.414", "O -0.488 1.094 -3.655", "O -0.709 1.214 -1.103", "O 2.425 -1.043 0.997", "O 1.521 1.551 0.063", "H -0.015 -2.833 2.672", "H -2.583 -2.314 -0.224", "H -2.426 0.024 2.345", "H 1.673 0.897 -1.223", "H -1.165 -1.321 -1.580", "H 2.583 -1.804 0.415", "H 1.035 -0.590 0.928", "H 1.994 2.393 0.124", "H 2.903 -0.302 0.587", "H -0.058 1.943 -3.867"], "saddle 4": ["O -0.060 2.530 2.164", "Si 0.507 2.334 0.653", "O 1.713 3.391 0.392", "O -0.616 2.603 -0.519", "O 0.928 0.760 0.468", "Si -0.397 -1.194 1.446", "F 0.394 -0.749 2.848", "F -1.306 -2.382 2.092", "F -1.408 0.112 1.653", "O -2.334 -1.726 -2.269", "P -1.277 -0.788 -1.563", "O -0.048 -0.731 -2.414", "O -2.021 0.586 -1.450", "O -1.023 -1.378 -0.171", "O 1.921 -1.914 -1.409", "O 1.016 -2.007 0.918", "H -0.680 1.845 2.471", "H 2.417 3.498 1.050", "H -1.013 3.479 -0.642", "H -3.170 -1.860 -1.788", "H 1.480 0.490 -0.282", "H 2.029 -2.807 -1.783", "H 1.136 -1.439 -1.916", "H 1.577 -2.007 -0.415", "H 1.728 -2.016 1.576", "H -1.493 1.371 -1.111"], "the products' complex": ["O 0.952 1.284 -2.409", "Si 1.218 2.094 -1.033", "O 1.901 3.543 -1.293", "O 2.282 1.213 -0.134", "O -0.246 2.208 -0.281", "Si -1.148 -1.374 2.242", "F -2.272 -2.514 2.529", "F -0.920 -1.162 3.897", "F -1.654 0.165 2.099", "O -2.629 -1.919 -1.574", "P -1.508 -1.041 -0.894", "O -0.206 -1.067 -1.648", "O -2.124 0.404 -0.856", "O -1.400 -1.635 0.505", "O 1.816 -1.414 -0.109", "O 0.462 -1.783 2.032", "H 0.502 0.409 -2.317", "H 1.379 4.268 -1.668", "H 2.657 1.574 0.685", "H -2.773 -1.745 -2.521", "H -0.320 2.591 0.608", "H 1.060 -1.397 -0.801", "H 2.123 -0.459 -0.064", "H 1.333 -1.599 0.778", "H 0.991 -1.775 2.845", "H -1.476 1.129 -0.619"], "saddle 5": ["O -0.699 -3.406 -0.158", "Si -0.081 -2.004 0.374", "O 1.527 -2.053 0.490", "O -0.747 -1.692 1.836", "O -0.519 -0.707 -0.596", "Si 0.119 -0.184 -2.237", "F 0.611 0.202 -3.772", "F 0.601 -1.724 -2.438", "F -1.383 0.344 -2.543", "O 2.445 0.425 0.605", "P 1.764 1.455 -0.212", "O 1.179 0.899 -1.557", "O 0.622 2.233 0.508", "O 2.803 2.550 -0.665", "O -0.787 1.084 2.352", "O -2.393 0.597 0.233", "H -0.449 -3.745 -1.031", "H 1.990 -1.175 0.564", "H -1.660 -1.963 2.021", "H -1.416 -0.078 -0.226", "H -2.055 0.987 1.076", "H 0.120 1.759 1.255", "H 2.460 3.276 -1.215", "H -0.796 1.464 3.244", "H -2.599 1.343 -0.355", "H -0.657 0.116 2.446"], "intermediate 4": ["O -0.729 -3.391 -0.124", "Si -0.058 -1.988 0.334", "O 1.554 -2.089 0.272", "O -0.673 -1.579 1.792", "O -0.558 -0.683 -0.596", "Si 0.066 -0.110 -2.254", "F 0.536 0.326 -3.778", "F 0.441 -1.663 -2.535", "F -1.422 0.483 -2.482", "O 2.379 0.409 0.660", "P 1.741 1.442 -0.186", "O 1.192 0.877 -1.545", "O 0.585 2.243 0.481", "O 2.809 2.516 -0.620", "O -0.872 1.141 2.293", "O -2.520 0.537 0.222", "H -0.395 -3.850 -0.911", "H 2.027 -1.230 0.437", "H -0.656 -2.211 2.527", "H -1.454 -0.128 -0.245", "H -2.190 0.978 1.039", "H 0.046 1.791 1.222", "H 2.485 3.256 -1.165", "H -0.845 1.501 3.193", "H -2.767 1.249 -0.391", "H -0.720 0.171 2.359"], "saddle 6": ["O -0.835 -3.421 0.208", "Si -0.040 -2.021 0.433", "O 1.523 -2.210 0.080", "O -0.345 -1.540 1.978", "O -0.643 -0.758 -0.454", "Si -0.022 0.211 -2.348", "F 0.341 0.836 -3.801", "F 0.555 -1.253 -2.606", "F -1.604 0.397 -2.439", "O 2.658 0.149 -0.127", "P 1.903 1.425 -0.278", "O 0.764 1.249 -1.396", "O 1.254 2.049 0.929", "O 2.898 2.478 -0.941", "O -0.551 1.097 2.320", "O -2.529 0.842 0.594", "H -0.629 -3.974 -0.561", "H 2.045 -1.361 -0.003", "H -0.216 -2.155 2.717", "H -1.401 -0.231 -0.076", "H -2.784 1.574 0.008", "H 0.244 1.497 1.721", "H 2.552 3.386 -0.999", "H -1.380 1.171 1.758", "H -3.361 0.454 0.912", "H -0.398 0.110 2.370"]}, "notes_on_the_results": {"doubts": ["For saddle 4: the surface is so flat that the vibrations don't confirm it as a saddle."]}, "run_times": ["search by a learned potential (OrbMol-v2) plus a model of solvation (26 atoms): 795 s on 32 vCPUs (AMD EPYC).", "convergence of saddles, with the descents to their ends, by B3LYP-D4 in C-PCM water, in PySCF, 9 runs (26 atoms): 506 to 3,009 s each on 16 vCPUs (AMD EPYC, Intel Xeon).", "relaxation of the lowest candidates by B3LYP-D4 in C-PCM water, in PySCF, 7 runs (26 atoms): 70 to 696 s each on 16 vCPUs (AMD EPYC, Intel Xeon).", "vibrations by B3LYP-D4 in C-PCM water, in PySCF, 13 runs (26 atoms): 585 to 937 s each on 32 vCPUs (AMD EPYC, Intel Xeon).", "def2-TZVPD single points in PySCF, in four functionals in SMD water, and in ωB97M-V also in C-PCM and a vacuum, 15 runs (26 atoms): 593 to 1,825 s each on 8 vCPUs (AMD EPYC, Intel Xeon).", "search by a learned potential (OrbMol-v2) plus a model of solvation, 3 runs (11 to 14 atoms): 78 to 445 s each on 16 vCPUs (AMD EPYC, Intel Xeon).", "relaxation of the lowest candidates by B3LYP-D4 in C-PCM water, in PySCF, 5 runs (8 to 14 atoms): 57 to 437 s each on 4 vCPUs (AMD EPYC).", "vibrations by B3LYP-D4 in C-PCM water, in PySCF, 3 runs (11 to 14 atoms): 85 to 113 s each on 16 vCPUs (AMD EPYC).", "search by a learned potential (OrbMol-v2) plus a model of solvation, 2 runs (8 to 9 atoms): 161 to 208 s each on 4 vCPUs (AMD EPYC).", "vibrations by B3LYP-D4 in C-PCM water, in PySCF, 2 runs (8 to 9 atoms): 62 to 79 s each on 4 vCPUs (AMD EPYC).", "def2-TZVPD single points in PySCF, in four functionals in SMD water, and in ωB97M-V also in C-PCM and a vacuum, 5 runs (8 to 14 atoms): 118 to 238 s each on 4 vCPUs (AMD EPYC, Intel Xeon)."]}